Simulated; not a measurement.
{"formula": "SnIrSe4", "space_group": "C2/m", "property": "orbital make-up of the electronic states", "method": {"name": "r²SCAN+rVV10, with Löwdin's projections of the states", "program": "our DFT code", "known_error": "In our tests on 61 crystals, our DFT code and VASP agreed within 0.05 eV on a centre and 1 point on a share nine times in ten, but another choice of orbitals often changes a share by 10 to 60% of itself, and typically moves a centre by 0.1 eV, or by 0.3 for an early metal's d and 0.7 for a metal's p."}, "notes": ["Our DFT code projects the states on free atoms' orbitals, made orthogonal by Löwdin's method, and our own script averages over energy, so counts and shares are approximate.", "A shell's centre is the mean energy of the middle 80% of its filled states, over all its element's atoms, and its marks are the means around their 10% and 90% points. Its count includes its share of the bonds, so a formally empty shell has one too.", "Energies are from the Fermi level, and states are counted down to −12 eV, or −17 for Sn 5s, Sn 5p and Se 4p. A shell may have gaps between its marks, so its centre is a mean and needn't be a level. Weight in a distant band can pull a mark far out, and the centre too.", "Densities of states are of both spins, and are converged to about 5%, except beside narrow peaks and in dips. Those at the Fermi level are averaged over about 0.1 eV, so beside a steep edge they take in its tail.", "The rest of the states lies in shells that aren't named, such as most elements' outer s, or in no orbital, as between the atoms. Most metals' empty p shells aren't projected on, so their neighbours' counts and shares take in part of that weight.", "These states are calculated without spin–orbit coupling, which would split Ir 5d, Se 4p and Sn 5p."], "structure": {"cell": {"a": 11.545, "b": 3.707, "c": 6.658, "beta": 102.52}, "sites": [["Sn", "2a", 0, 0, 0], ["Ir", "2d", 0, 0.5, 0.5], ["Se", "4i", 0.1198, 0, 0.3964], ["Se", "4i", 0.369, 0, 0.1523]], "relaxed_in": "r²SCAN+rVV10", "starting_structure": "a calculated one from the Alexandria database"}, "values": {"filled_shells": {"Sn 5s": {"electrons_per_atom": 1.4, "centre_eV": -7.2, "lower_mark_eV": -13.0, "upper_mark_eV": -2.6}, "Sn 5p": {"electrons_per_atom": 2.0, "centre_eV": null, "lower_mark_eV": null, "upper_mark_eV": -1.1}, "Ir 5d": {"electrons_per_atom": 7.6, "centre_eV": -2.63, "lower_mark_eV": -4.9, "upper_mark_eV": -0.5}, "Se 4p": {"electrons_per_atom": 4.3, "centre_eV": -2.84, "lower_mark_eV": -5.6, "upper_mark_eV": -0.5}}, "states_at_the_fermi_level_per_eV_per_atom": 0.63, "mean_states_per_eV_per_atom_in_ranges_from_the_fermi_level": {"−1.5 to 0 eV": 0.88, "−0.3 to 0 eV": 0.71, "0 to 0.3 eV": 0.48, "0 to 1.5 eV": 0.11}, "shares_at_the_fermi_level_percent": {"Se 4p": 72, "Ir 5d": 23, "Sn 5p": 2, "the rest": 3}, "states_at_the_fermi_level_per_eV_per_atom_of_its_element": {"Sn 5s": 0.013, "Sn 5p": 0.064, "Ir 5d": 0.89, "Se 4p": 0.68}}, "ground_state": {"method": "r²SCAN+rVV10", "program": "our DFT code", "energy_above_hull_meV_per_atom": 45, "magnetic_order": "none"}, "notes_on_the_results": {"notes": ["Part of Sn 5p lies far down, among the s bands, which pull its lower mark down to −13.3 eV, and can pull its centre too, which comes out at −5.44 eV, so neither is given as a value.", "Within 1.5 eV of the Fermi level the density of states, per eV and atom and averaged over about 0.1 eV, is highest (1.15) at −0.55 eV. Unaveraged, it is under 0.002, as in a gap or a very light band, from about +0.63 to +1.43 eV."]}, "run_times": {"this_property": ["Our DFT code, r²SCAN+rVV10 single point with density of states (6 atoms, 600 k-points, 3,610-point k-mesh for the density of states): 37 s on 16 vCPUs (AMD EPYC)."]}}